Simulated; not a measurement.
{"formula": "Y3ScTe4", "space_group": "Cmmm", "property": "Bader charges", "method": {"name": "r²SCAN+rVV10, with Bader's analysis of the density", "program": "our DFT code", "known_error": "In our tests on over 100 crystals, our DFT code's and VASP's mean charges of an element differed by 0.01 e in the median, and by about 0.3 e at most, in perchlorates, where our DFT code's match a calculation with all the electrons."}, "notes": ["A Bader charge is not an oxidation state: in a salt it's usually smaller, and in an alloy it also counts how the atoms share the space.", "Our own script averages the atoms' charges, and gives any maximum of the density on a bond between two like atoms of a non-metal or metalloid to those atoms.", "Electrons between the atoms, as in an electride, count as an atom's unless the density has a maximum there.", "The values leave out spin–orbit coupling."], "values": {"mean_charges_e": {"Y": 1.63, "Sc": 1.49, "Te": -1.59}, "mean_basin_volumes_Å3": {"Y": 17.1, "Sc": 13.2, "Te": 39.9}}, "structure": {"cell": {"a": 8.595, "b": 12.153, "c": 4.293}, "sites": [["Y", "2a", 0, 0, 0], ["Y", "4f", 0.25, 0.25, 0.5], ["Sc", "2b", 0.5, 0, 0], ["Te", "4h", 0.2597, 0, 0.5], ["Te", "4i", 0, 0.255, 0]], "relaxed_in": "r²SCAN+rVV10", "starting_structure": "a calculated one from the Alexandria database"}, "ground_state": {"method": "r²SCAN+rVV10", "program": "our DFT code", "energy_above_hull_meV_per_atom": 54, "magnetic_order": "none"}, "run_times": {"this_property": ["Our DFT code, r²SCAN+rVV10 single point with Bader charges (8 atoms, 384 k-points): 37 s on 4 vCPUs (AMD EPYC)."]}}